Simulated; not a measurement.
{"formula": "Pd14AuAl", "space_group": "Amm2", "property": "magnetic ground state among collinear orders", "method": {"name": "r²SCAN", "program": "dft", "known_error": "On metals with no moment on V to Ni or in an f shell in our tests, it told rightly whether a magnet has a net moment or is an antiferromagnet in 4 of 7, gave moments to 7 of 18 that have no magnetic order, and made weak magnets' moments several times too large. Its competing phases and elements may have used any of our builds. Put on one zero, their energies agreed within 0.13 meV per atom in nine of ten, but about one magnetic run in fifty ended in another state."}, "notes": ["The moments are spins alone, and a site's is that within a sphere whose radius is about 0.4 of its atom's shortest bond.", "A label such as Pd1 counts that element's sites, in the structure's order.", "The values with spin–orbit coupling rest on a further run, with no atom moved and the spins started along c. All the others leave it out."], "caution": "Some of these results are doubtful; see the notes after them.", "structure": {"cell": {"a": 9.065, "b": 5.541, "c": 9.566}, "sites": [["Pd", "2a", 0, 0, 0], ["Pd", "2a", 0, 0, 0.4997], ["Pd", "4c", 0.2467, 0, 0.6661], ["Pd", "4c", 0.255, 0, 0.1687], ["Pd", "4d", 0, 0.2489, 0.2502], ["Pd", "4e", 0.5, 0.2479, 0.583], ["Pd", "8f", 0.2532, 0.2462, 0.4162], ["Au", "2b", 0.5, 0, 0.8317], ["Al", "2b", 0.5, 0, 0.3334]], "relaxed_in": "r²SCAN", "starting_structure": "a calculated one from the Alexandria database"}, "values": {"magnetic_order": "ferromagnetic", "kind_of_order_is_decided_in_this_method": false, "net_moment_μB_per_formula_unit": 3.46, "magnetisation_T": 0.17, "site_moments_μB": {"Pd1": 0.31, "Pd2": 0.35, "Pd3": 0.26, "Pd4": 0.24, "Pd5": 0.38, "Pd6": 0.16, "Pd7": 0.22}, "spin_polarisation_at_fermi_level_percent": -61, "with_spin_orbit": {"sizes_of_spin_moments_μB": {"Pd": {"from": 0.13, "to": 0.31}}, "net_spin_moment_μB_per_formula_unit": 2.67}, "without_it_on_the_same_k_points": {"sizes_of_spin_moments_μB": {"Pd": {"from": 0.14, "to": 0.34}}, "net_spin_moment_μB_per_formula_unit": 2.97}, "list_of_orders": [{"order": "parallel spins", "energy_meV_per_magnetic_atom": 0}, {"order": "spins opposed in all of the Pd4–Pd4 pairs at 4.44 Å (0.2 μB on only 6/7 of the Pd)", "energy_meV_per_magnetic_atom": 3.0}, {"order": "no moments", "energy_meV_per_magnetic_atom": 6.2}]}, "ground_state": {"method": "r²SCAN", "program": "dft", "energy_above_hull_meV_per_atom": 37}, "notes_on_the_results": {"notes": ["By their coarse meshes of k-points, the list's energies can be several meV off.", "The polarisation is averaged over about 0.1 eV, and is negative since it favours the minority spin.", "The magnetic order is undecided, since the lowest states are too close to rank with confidence. One of them has opposed spins and no net moment, and the values are for another. DFT often gives a metal weak moments that the real one lacks, so this one's may not be real.", "This is the lowest state found from 11 collinear starts. The list's distances and energies, per magnetic atom, are from rougher runs with fewer k-points, on the structure relaxed from parallel spins. With the full k-points, and relaxed only where that promised a gain, the best other state lies 2.6 meV per magnetic atom higher. The atoms that count as magnetic here are 6/7 of the Pd."]}}